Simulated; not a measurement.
{"formula": "SrZn2O3", "space_group": "Immm", "property": "Seebeck coefficient against doping and temperature", "of": {"carriers": "holes"}, "method": {"name": "Boltzmann equation at a constant relaxation time, on HSE06's bands with spin–orbit coupling, as our own script fitted them to its levels and r²SCAN's", "program": "The DFT code and BoltzTraP2 26.3.1"}, "notes": ["BoltzTraP2 interpolated the bands from 391 k-points that symmetry leaves distinct, and misses further points near the edges by about 1 meV.", "Each mass is that of one parabolic band with as many holes and the same conductivity or Seebeck coefficient.", "While one sign of carrier conducts, the coefficient depends on how the relaxation time changes with energy, and not on its length. The second set of values has scattering in proportion to the density of states, which in doped crystals missed measurements by more, nearly always falling short, and sometimes had the wrong sign.", "Doping only moves the Fermi level in the static crystal's bands, which is crude at 10²¹ per cm³. Phonon drag and polarons are left out, and whether the crystal can be so doped or so heated isn't calculated.", "The remaining notes are on the crystal's structure and ground state.", "The gap of an oxide of Zn, Cd, In or tetravalent Sn in r²SCAN is often half the real one."], "caution": "Some of these results are doubtful; see the notes after them.", "values": {"net_doping_per_cm3": [1e+18, 1e+19, 1e+20, 1e+21], "seebeck_coefficient_microvolt_per_K": {"300 K": [647, 449, 255, 83], "600 K": [722, 524, 327, 137], "900 K": [762, 564, 366, 172]}, "seebeck_coefficient_with_scattering_by_density_of_states_microvolt_per_K": {"300 K": [596, 399, 213, 76], "600 K": [696, 498, 303, 124], "900 K": [742, 543, 346, 156]}, "seebeck_coefficient_by_axis_microvolt_per_K": {"a": {"300 K": [642, 444, 251, 82], "600 K": [719, 521, 324, 134], "900 K": [757, 558, 360, 165]}, "b": {"300 K": [651, 453, 258, 84], "600 K": [724, 525, 328, 136], "900 K": [762, 564, 365, 170]}, "c": {"300 K": [604, 406, 212, 80], "600 K": [708, 510, 315, 154], "900 K": [777, 579, 383, 204]}}, "conductivity_over_relaxation_time_1e18_per_ohm_m_s": {"300 K": [0.026, 0.25, 2.5, 23], "600 K": [0.024, 0.24, 2.4, 23], "900 K": [0.023, 0.23, 2.3, 22]}, "conductivity_over_relaxation_time_by_axis_1e18_per_ohm_m_s": {"a": {"300 K": [0.0082, 0.082, 0.81, 7.3], "600 K": [0.0075, 0.075, 0.74, 7.0], "900 K": [0.007, 0.07, 0.7, 6.7]}, "b": {"300 K": [0.063, 0.63, 6.3, 60], "600 K": [0.06, 0.6, 6.0, 58], "900 K": [0.058, 0.58, 5.8, 56]}, "c": {"300 K": [0.0052, 0.051, 0.47, 2.9], "600 K": [0.0037, 0.037, 0.36, 3.2], "900 K": [0.0036, 0.036, 0.35, 3.5]}}, "fermi_level_below_the_valence_band_top_eV": {"300 K": [-0.13, -0.07, 0.0, 0.1], "600 K": [-0.31, -0.19, -0.07, 0.09], "900 K": [-0.51, -0.33, -0.15, 0.06]}, "conductivity_mass_in_electron_masses": {"300 K": [1.1, 1.1, 1.1, 1.2], "600 K": [1.2, 1.2, 1.2, 1.2], "900 K": [1.2, 1.2, 1.2, 1.3]}, "seebeck_mass_in_electron_masses": {"300 K": [3.3, 3.3, 3.3, 2.9], "600 K": [2.9, 2.9, 2.9, 2.7], "900 K": [2.7, 2.7, 2.7, 2.5]}, "highest_power_factor_over_relaxation_time_1e10_W_per_m_K2_s": {"300 K": 21, "600 K": 44, "900 K": 65}, "doping_at_that_power_factor_per_cm3": {"300 K": 4e+20, "600 K": 7e+20, "900 K": 1e+21}, "seebeck_coefficient_at_that_power_factor_microvolt_per_K": {"300 K": 152, "600 K": 164, "900 K": 172}, "gap_of_these_bands_eV": 2.98}, "structure": {"cell": {"a": 3.322, "b": 4.261, "c": 10.433}, "sites": [["Sr", "2a", 0, 0, 0], ["Zn", "4i", 0, 0, 0.3119], ["O", "2c", 0.5, 0.5, 0], ["O", "4j", 0.5, 0, 0.1986]], "relaxed_in": "r²SCAN", "starting_structure": "a calculated one from the Open Quantum Materials Database"}, "ground_state": {"method": "r²SCAN", "program": "dft", "energy_above_hull_meV_per_atom": 33, "magnetic_order": "none"}, "notes_on_the_results": {"notes": ["The bands are r²SCAN's, corrected by a fit to HSE06's own levels at 69 k-points. Near the edges the fit misses a point that is left out of it by about 1 meV, on average.", "The bands have a gap of 2.98 eV, against a gap of 1.87 eV in r²SCAN with spin–orbit coupling.", "Within 0.3 eV of their top, the valence bands have maxima at the zone-boundary point k = (0.5, 0.5, 0) (2 valleys). Here k is in the reciprocal axes of the conventional cell. Valleys with a barrier of under 15 meV between them count as one.", "The values without an axis are for grains of all orientations side by side. It can conduct under 5% as well along c as it does at best, so the coefficient there is of little use.", "The highest power factor is sought among the dopings of 10¹⁷ to 10²¹ per cm³ that give the coefficient the carriers' own sign, and leave the Fermi level within 0.5 eV of the gap. At 900 K it is still rising at one of those limits."], "on_the_method": {"known_error": "In our only tests with gaps over 1 eV in r²SCAN, on three oxides and TiCoSb, whose gaps reach 2.2 eV, it fell short of all 14 measured coefficients, typically by a third."}}, "run_times": {"this_property": ["r²SCAN+SOC single point with band energies, 3 runs (6 atoms, 144 k-points): from 9 s (bands at 98 k-points) to 13 s (bands at 146 k-points) on 16 vCPUs (AMD EPYC), summing to 34 s.", "r²SCAN+SOC single point with band energies, 3 runs (6 atoms, 144 k-points): from 8 s (bands at 7 k-points) to 11 s (bands at 12 k-points) on 4 vCPUs (AMD EPYC), summing to 30 s.", "Gaussian-process model of a hybrid's correction to the bands, 3 runs: 1 s each on 4 vCPUs (AMD EPYC), summing to 3 s.", "HSE06+SOC single point with band energies, 2 runs (6 atoms, 72 k-points, light settings): 40 s (bands at 20 k-points) and 42 s (bands at 28 k-points) on 16 vCPUs (AMD EPYC).", "BoltzTraP2, band interpolation and Boltzmann transport (6 atoms, 4 bands, 391 irreducible k-points): 7 s on 4 vCPUs (AMD EPYC).", "BoltzTraP2, band interpolation and search for valleys (6 atoms, 4 bands, 391 irreducible k-points): 5 s on 4 vCPUs (AMD EPYC).", "Together these used 34 vCPU-minutes."]}}